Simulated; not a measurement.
{"formula": "C19H14NP", "space_group": "P-1", "property": "effective masses", "method": {"name": "r²SCAN+rVV10 without spin–orbit coupling or phonons, as the bare bands' conductivity masses, averaged over each edge's carriers at 300 K", "program": "The DFT code and BoltzTraP2 26.3.1"}, "notes": ["A carrier's mass is the harmonic mean over directions.", "The distance to the next band is the least at one k-point, among the states within 0.1 eV of the edge.", "A density-of-states mass gives the effective density of states at 300 K, and can lie under the conductivity mass where a band isn't parabolic.", "Values are capped at 50 mₑ. A heavier mass is only rough, and the interpolation's noise can make it far too light.", "Coordinates of k are in the reciprocal axes of the conventional cell.", "The remaining notes are on the crystal's structure and ground state.", "In a crystal of molecules, the gap in r²SCAN+rVV10 was typically 35 to 45% narrower than by G₀W₀ in our tests."], "structure": {"cell": {"a": 8.294, "b": 9.896, "c": 10.26, "alpha": 107.15, "beta": 103.63, "gamma": 108.66}, "sites": [["C", "2i", 0.0109, 0.207, -0.0023], ["C", "2i", 0.0374, 0.5801, 0.383], ["C", "2i", 0.0411, 0.7174, 0.4727], ["C", "2i", 0.0722, 0.3378, 0.9671], ["C", "2i", 0.1045, 0.2083, 0.1304], ["C", "2i", 0.1161, 0.1251, 0.445], ["C", "2i", 0.122, 0.2655, 0.5405], ["C", "2i", 0.1275, 0.5381, 0.7215], ["C", "2i", 0.2259, 0.4708, 0.069], ["C", "2i", 0.2574, 0.341, 0.2326], ["C", "2i", 0.2908, 0.3843, 0.646], ["C", "2i", 0.2899, 0.5203, 0.7361], ["C", "2i", 0.3199, 0.4738, 0.2029], ["C", "2i", 0.3451, 0.0628, 0.8588], ["C", "2i", 0.3635, 0.1807, 0.8085], ["C", "2i", 0.4304, 0.9644, 0.8224], ["C", "2i", 0.4444, 0.8963, 0.3129], ["C", "2i", 0.464, 0.0149, 0.2631], ["C", "2i", 0.4688, 0.2019, 0.7219], ["H", "2i", 0.0002, 0.336, 0.8632], ["H", "2i", 0.0572, 0.1074, 0.1562], ["H", "2i", 0.11, 0.895, 0.082], ["H", "2i", 0.1288, 0.6446, 0.7924], ["H", "2i", 0.163, 0.565, 0.3958], ["H", "2i", 0.1684, 0.8114, 0.5538], ["H", "2i", 0.2714, 0.573, 0.0447], ["H", "2i", 0.2635, 0.0478, 0.9263], ["H", "2i", 0.2941, 0.2549, 0.8359], ["H", "2i", 0.3279, 0.3426, 0.3373], ["H", "2i", 0.362, 0.8815, 0.3799], ["H", "2i", 0.4174, 0.6125, 0.8192], ["H", "2i", 0.3981, 0.0914, 0.2931], ["H", "2i", 0.4147, 0.872, 0.861], ["P", "2i", 0.4958, 0.351, 0.6477], ["N", "2i", 0.1106, 0.0114, 0.3654]], "relaxed_in": "r²SCAN+rVV10", "starting_structure": "a measured one from the Crystallography Open Database"}, "values": {"electron_mass_mₑ": 7.0, "electron_masses_by_direction_mₑ": {"at 11° from b": 2.9, "at 20° from the normal to the bc plane": 15, "at 5° from the normal to the ab plane": "over 50"}, "electron_density_of_states_mass_mₑ": 8.0, "effective_density_of_conduction_states_at_300_K_per_cm3": 5.7e+20, "conduction_bottom_at": "zone-boundary point k = (0, 0, 0.5)", "distance_to_the_next_conduction_band_eV": 0.09, "hole_mass_mₑ": 17, "hole_masses_by_direction_mₑ": {"at 5° from a": 9.3, "at 15° from [01−1]": 21, "at 18° from [111]": 45}, "hole_density_of_states_mass_mₑ": 9.2, "effective_density_of_valence_states_at_300_K_per_cm3": 7.1e+20, "valence_top_at": "zone-boundary point k = (0, 0.5, −0.5)", "distance_to_the_next_valence_band_eV": 0.02}, "ground_state": {"method": "r²SCAN+rVV10", "program": "dft", "energy_above_hull_meV_per_atom": 214, "magnetic_order": "none"}, "notes_on_the_results": {"notes": ["Electrons, whose edge lies at the zone-boundary point k = (0, 0, 0.5): 2.86 mₑ at 11° from b, 15.1 at 20° from the normal to the bc plane and 69 at 5° from the normal to the ab plane, with a harmonic mean of 6.98. Their density-of-states mass, with all bands and valleys, is 7.98 mₑ. At the edge's own wavevector, the next band lies 0.33 eV higher. Among the states within 0.1 eV of the edge, that vertical distance falls to about 0.09 eV.", "The remaining notes are on the crystal's structure and ground state.", "Its volume ends 5% smaller than in the measured structure from which it began. The calculation leaves out thermal and zero-point expansion."], "on_the_method": {"known_error": "We have no test on crystals of molecules or on bands as narrow as its electrons' and holes', whose masses depend strongly on the functional, and whose real carriers often hop as small polarons."}}, "run_times": {"this_property": ["r²SCAN+rVV10 single point with band energies, 6 runs (70 atoms, 18 k-points): from 17 s (bands at 1 k-point) to 2.1 min (bands at 320 k-points) on 16 vCPUs, summing to 6.7 min.", "BoltzTraP2, band interpolation and Boltzmann transport (70 atoms, 4 bands, 384 irreducible k-points): 4 s on 4 vCPUs (AMD EPYC).", "Together these used 1.8 vCPU-hours."]}}